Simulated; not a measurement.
{"formula": "Cu3NbTe4", "space_group": "P-43m", "property": "doping limits", "method": {"name": "r²SCAN+rVV10 supercells of the charged native defects, at one k-point, corrected for their size, and set against HSE06's band edges", "program": "VASP 6.6.1, with our DFT code for the band edges and the permittivity, and pydefect 0.10.1 for the correction", "known_error": "Where two crystals' limits differed by 0.75 eV or more, the one with the lower value had reached the higher measured carrier density in 26 of 26 p-type pairs, mostly against three oxides, and 36 of 47 n-type ones, and in wide gaps the limits can be too hopeful by 0.7 eV or more."}, "notes": ["The limits are from vacancies of Cu, Nb and Te; interstitial Cu, Nb and Te; the antisites Te on Cu, Te on Nb, Cu on Te, Nb on Te, Nb on Cu and Cu on Nb. Net charges are in brackets, with any spin. With its electrons paired, each is taken at its usual charges, or, if it has none, at growing charges of both signs, up to one that is too great for it, and beyond 4 only as far as its ions' full charges lead. Unpaired electrons are tried where one of those states has a level for them. A listed state needn't be the defect's stable one anywhere in the gap, and at a high charge may include carriers that the host traps beside it. The supercell has 48 atoms, and its images lie 10.2 Å apart. There, at one mean-value k-point, away from Γ, VASP relaxed 79 defect structures with PBEsol, and then, with r²SCAN+rVV10, each defect's best at each charge that it held. A relaxation stops, often at its first step in the second functional, once it is predicted to gain under 4 meV more in the first or 8 meV in the second, and that gain is counted. One that runs out of steps may have up to 50 meV left. The size correction (after Kumagai and Oba) uses a static permittivity of 9.8.", "A limit is the Fermi level at which the first of these native defects costs nothing, and says nothing of whether a dopant dissolves or is shallow.", "The remaining notes are on the crystal's structure and ground state.", "r²SCAN+rVV10 puts Cu's and Ag's filled d levels too high, so such a compound's gap is typically 0.6 to 1.1 eV too narrow, and can close."], "structure": {"cell": {"a": 5.906}, "sites": [["Cu", "3c", 0, 0.5, 0.5], ["Nb", "1b", 0.5, 0.5, 0.5], ["Te", "4e", 0.2408, 0.2408, 0.2408]], "relaxed_in": "r²SCAN+rVV10", "starting_structure": "a calculated one from the Materials Project"}, "values": {"host_band_gap_eV": 1.52, "p_type_limit_above_valence_band_eV": -0.18, "n_type_limit_below_conduction_band_eV": 0.01, "growth_for_these_limits": "the best for each doping"}, "ground_state": {"method": "r²SCAN+rVV10", "program": "our DFT code", "energy_above_hull_meV_per_atom": 0, "magnetic_order": "none"}, "notes_on_the_results": {"notes": ["Aligned by the mean electrostatic potential, HSE06's valence-band top lies 0.34 eV below r²SCAN+rVV10's, and its conduction-band bottom 0.11 eV above r²SCAN+rVV10's, whose gap is 1.07 eV with the supercell's settings. These values leave out spin–orbit coupling, which narrows the ground state's gap by 0.08 eV. The chemical potentials are bounded by the crystal's competing phases, calculated in our DFT code with r²SCAN+rVV10 at 0 K. Any lower form of its own formula is ignored.", "p-type limit: −0.18 eV, counted from the valence-band top into the gap, and so inside the band. Only with the Fermi level there would interstitial Cu (+) cost nothing. By HSE06's edges that is too near the edge to tell whether p-type doping is hindered. This is in the growth that favours p-type doping most, with chemical potentials, counted from the elements at 0 K, of −0.23 eV for Cu, −1.92 eV for Nb and 0.00 eV for Te, in equilibrium with elemental Te and solid NbTe₄ from the Materials Project.", "In that growth, with the Fermi level at the valence-band top, the formation energies, in the order in which the donors would pin it, are 0.18 eV for interstitial Cu (+), 2.08 eV for Te on Cu (3+), 2.30 eV for interstitial Nb (3+), 2.21 eV for Nb on Cu (2+), 2.27 eV for interstitial Nb (2+, spin 1/2), 7.60 eV for interstitial Nb (5+), 1.55 eV for Te on Cu (+), 3.41 eV for the Te vacancy (2+), 7.62 eV for Nb on Te (4+, spin 1/2), 6.72 eV for Nb on Te (3+, spin 1), 2.30 eV for Nb on Cu (+, spin 1/2), 3.12 eV for the Te vacancy (+, spin 1/2), 6.47 eV for Nb on Te (2+, spin 3/2), 3.26 eV for Cu on Te (+) and 6.57 eV for Nb on Te (+). Where a defect costs more at a greater charge, by these energies it never takes that charge with the Fermi level in the gap. Interstitial Cu (+) has 3 Cu at 2.62 Å, 3 Te at 2.73 Å and 1 Nb at 2.93 Å.", "n-type limit: 0.01 eV, counted from the conduction-band bottom into the gap. With the Fermi level there, the Cu vacancy (−) costs nothing. By HSE06's edges that is too near the edge to tell whether n-type doping is hindered. This is in the growth that favours n-type doping most, with chemical potentials, counted from the elements at 0 K, of 0.00 eV for Cu, −1.85 eV for Nb and −0.19 eV for Te, in equilibrium with elemental Cu and solid Cu₇Te₄ from OQMD.", "In that growth, with the Fermi level at the conduction-band bottom, the formation energies, in the order in which the acceptors would pin it, are −0.01 eV for the Cu vacancy (−), 0.33 eV for Cu on Nb (3−, spin 1/2), 0.70 eV for Cu on Nb (4−), 1.70 eV for the Nb vacancy (4−, spin 1/2), 2.44 eV for the Nb vacancy (5−), 2.21 eV for Te on Nb (3−), 1.30 eV for Te on Nb (−), 4.47 eV for Cu on Te (3−), 3.61 eV for Cu on Te (2−, spin 1/2), 3.79 eV for interstitial Te (2−), 3.97 eV for the Te vacancy (2−), 6.82 eV for Nb on Te (3−, spin 1), 6.25 eV for Nb on Te (2−, spin 1/2), 3.29 eV for Cu on Te (−, spin 1), 3.40 eV for interstitial Te (−, spin 1/2), 3.47 eV for the Te vacancy (−, spin 1/2) and 6.22 eV for Nb on Te (−). Where a defect costs more at a greater charge, by these energies it never takes that charge with the Fermi level in the gap. Around the Cu vacancy (−), its 4 nearest Te (at first 2.59 Å away) move about 0.05 Å inwards, and its 2 nearest Nb (at first 2.95 Å away) move by under 0.05 Å on average.", "Interstitial Nb (4+), Te on Cu (2+), Te on Nb (+), Cu on Te (3+), Cu on Te (2+), Nb on Te (5+), Nb on Te (7+), Nb on Te (6+), Nb on Cu (4+) and Nb on Cu (3+) are left out, since each doesn't hold that charge here, and takes electrons from the valence band or from distant atoms. Interstitial Te (3−), Te on Nb (5−), Te on Nb (2−), Te on Nb (4−) and Nb on Te (4−) are left out, since each doesn't hold that charge here, and gives electrons to the conduction band or to distant atoms. Whether a defect holds a charge was tested only in PBEsol or r²SCAN, so a state that is left out might be held with the Fermi level between r²SCAN's band edge and HSE06's. Both limits lie beyond r²SCAN's own band edges, so such a state could pin the Fermi level sooner. A hole or an electron in a wide orbital that is made of a band's own states is taken to move with that band's edge from r²SCAN to HSE06. The formation energies above include that change, which is 2.06 eV for interstitial Nb (5+), 0.34 eV for Nb on Te (3+, spin 1), 0.69 eV for Nb on Te (4+, spin 1/2), 0.22 eV for the Te vacancy (2−), 0.44 eV for interstitial Te (2−), 0.22 eV for interstitial Te (−, spin 1/2), 0.44 eV for Cu on Te (3−), 0.11 eV for Cu on Te (2−, spin 1/2) and 0.11 eV for Nb on Te (3−, spin 1)."]}, "run_times": {"this_property": ["Our DFT code, r²SCAN single point, 2 runs (8 atoms): 13 s (256 k-points) and 15 s (54 k-points) on 4 vCPUs.", "Our DFT code, r²SCAN single point with band energies, 3 runs (8 atoms): from 7 s (54 k-points, bands at 19 k-points) to 11 s (5×5×5 k-mesh, bands at 4 k-points) on 4 vCPUs (Intel Xeon), summing to 26 s.", "Our DFT code, HSE06 single point with band energies (8 atoms, 5×5×5 k-mesh, bands at 5 k-points): 77 s on 16 vCPUs (AMD EPYC).", "Our DFT code, r²SCAN DFPT Γ-point phonons, permittivity and Born charges with their ground state (8 atoms, 5×5×5 k-mesh, further k-points of its own for the field's response): 90 s on 16 vCPUs (AMD EPYC).", "pydefect, finite-size charge corrections, 123 runs: 1 to 4 s each on 4 vCPUs, summing to 4.5 min.", "Its runs, timed or not, include those on the perfect crystal, and any on an element, but not those behind its hull of competing phases."]}}